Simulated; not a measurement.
{"formula": "HfZrRh", "space_group": "I4mm", "property": "Bader charges", "method": {"name": "r²SCAN, with Bader's analysis of the density", "program": "our DFT code", "known_error": "In our tests on over 100 crystals, our DFT code's and VASP's mean charges of an element differed by 0.01 e in the median, and by about 0.3 e at most, in perchlorates, where our DFT code's match a calculation with all the electrons."}, "notes": ["A Bader charge is not an oxidation state: in a salt it's usually smaller, and in an alloy it also counts how the atoms share the space.", "Our own script averages the atoms' charges, and gives any maximum of the density on a bond between two like atoms of a non-metal or metalloid to those atoms.", "Electrons between the atoms, as in an electride, count as an atom's unless the density has a maximum there.", "The values leave out spin–orbit coupling."], "caution": "Some of these results are doubtful; see the notes after them.", "values": {"mean_charges_e": {"Hf": null, "Zr": null, "Rh": -1.64}, "mean_basin_volumes_Å3": {"Hf": 16.9, "Zr": 16.3, "Rh": 22.5}, "electrons_outside_the_atoms_per_formula_unit": null}, "structure": {"cell": {"a": 3.271, "c": 10.612}, "sites": [["Hf", "2a", 0, 0, 0], ["Zr", "2a", 0, 0, 0.3096], ["Rh", "2a", 0, 0, 0.6499]], "relaxed_in": "r²SCAN", "starting_structure": "a calculated one from the Alexandria database"}, "ground_state": {"method": "r²SCAN", "program": "our DFT code", "energy_above_hull_meV_per_atom": 14, "magnetic_order": "none"}, "notes_on_the_results": {"notes": ["The density has maxima away from the nuclei, whose 0.21 electrons per formula unit belong to no atom.", "Some are so faint that a small change of the density could remove them. Hf has +0.87 e with them and about +0.76 without and Zr has +0.98 e with them and about +0.88 without, so these charges are not settled.", "The remaining notes are on the crystal's structure and ground state.", "Another structure of this formula, one built by analogy with a form of HfZrIr, in space group Pnma, lies 9 meV per atom below the crystal."]}, "run_times": {"this_property": ["Our DFT code, r²SCAN single point with Bader charges (3 atoms, 4,000 k-points): 33 s on 4 vCPUs (AMD EPYC)."]}}